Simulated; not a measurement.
{"formula": "Ce2Ni5B4", "space_group": "C2/m", "property": "plasma frequency and Fermi velocity", "method": {"name": "r²SCAN", "program": "The DFT code and BoltzTraP2 26.3.1", "known_error": "In our tests on 28 metals, its plasma frequencies missed the measured ones by 13% in the median and were mostly too high, most of all in the magnets Fe and FeSn, at 1.7 and 2.6 times the measured."}, "notes": ["BoltzTraP2 interpolated the bands from 1620 irreducible k-points. The sums over the Fermi surface are at 300 K, without spin–orbit coupling. The plasma frequency is Drude's, unscreened. All electrons are taken to have one mean free path λ, which isn't calculated. Correlations that make electrons heavier are left out.", "These are the figures of the magnetic order that is given, and can change much with that order.", "Where Ce's 4f states lie at the Fermi level, their correlation can make the real velocity and plasma frequency far lower.", "The remaining notes are on the crystal's structure and ground state.", "r²SCAN leaves the 4f electron of trivalent Ce at the Fermi level, which can make an insulator a metal. A partly filled 4f shell has several states in r²SCAN, and a calculation can end in one that is up to 0.1 eV per atom above the lowest.", "r²SCAN can give a metal moments that are too large, or that the real one lacks, and can choose the wrong order."], "structure": {"cell": {"a": 9.653, "b": 5.097, "c": 6.603, "beta": 124.32}, "sites": [["Ce", "4i", 0.268, 0, 0.8472], ["Ni", "2a", 0, 0, 0], ["Ni", "8j", 0.0789, 0.2552, 0.374], ["B", "4i", 0.2217, 0, 0.334], ["B", "4i", 0.4037, 0, 0.3571]], "relaxed_in": "r²SCAN", "starting_structure": "a calculated one from the Materials Project"}, "values": {"plasma_frequency_eV": 1.52, "rms_fermi_velocity_1e5_m_per_s": 1.22, "resistivity_times_mean_free_path_1e-16_ohm_m2": 28.7, "lowest_plasma_frequency_eV": 1.4, "highest_plasma_frequency_eV": 1.6, "resistivity_times_mean_free_path_along_best_axis_1e-16_ohm_m2": 25.3, "resistivity_times_mean_free_path_along_worst_axis_1e-16_ohm_m2": 33.2}, "ground_state": {"method": "r²SCAN", "program": "dft", "energy_above_hull_meV_per_atom": 14, "magnetic_order": "antiferromagnetic"}, "notes_on_the_results": {"notes": ["The plasma frequency is 1.60 eV at 3° from [10−1], 1.55 along b and 1.40 at 22° from [101], with a root mean square of 1.52. On their own k-mesh, these sums have 0.72 states per eV and atom at the Fermi level.", "The resistivity times λ is 25.3 × 10⁻¹⁶ Ω m² at 4° from [10−1], 28.5 along b and 33.2 at 21° from [101], with a harmonic mean of 28.7."]}, "run_times": {"this_property": ["r²SCAN single point with band energies, 16 runs (22 atoms, 336 k-points, spin-polarised): from 3.2 min (bands at 77 k-points) to 6.2 min (bands at 270 k-points) on 16 vCPUs (AMD EPYC), summing to 70 min.", "BoltzTraP2, band interpolation and Boltzmann transport, 4 runs (22 atoms): from 6 s (30 bands, 77 irreducible k-points) to 22 s (30 bands, 1,620 irreducible k-points) on 4 vCPUs, summing to 42 s.", "Together these used 19 vCPU-hours."]}}